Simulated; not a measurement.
{"step": "CH3CH(CH3)NH* → CH3CH(CH3)N* + H*", "face": "η₂-CuAl(001)", "about": "Part of a network of reactions for the thermal atomic layer deposition of CuAl on itself. The slab was cut from the crystal at rev-vdW-DF2's lattice (a = 12.064, b = 4.085, c = 6.914 Å), and is 11.3 Å thick, with its lowest 70% of atoms held and Al and Cu outermost. That cell is monoclinic, with β = 124.9°. In rev-vdW-DF2 it had the lowest surface energy of 43 endings of 6 low-index faces that aren't polar, each in its smallest cell, at chemical potentials midway between those of the film's equilibria with its two neighbouring solids. In rev-vdW-DF2's tests of this slab with Cl, CO and an adatom, a finer k-mesh than the energies' moved an energy of adsorption by up to 0.02 eV (1.6%), a wider cell (where the site was the same) by 0.01 eV (1.1%), and more held layers by 0.05 eV (3.6%), where the percentages are of those energies' mean size. The film is taken to be this form of the crystal, though it may grow in another, or be amorphous.", "method": "Plane-wave PAW DFT in our DFT code. rev-vdW-DF2 made the structures and vibrations, from starts that learned potentials proposed, and r²SCAN+rVV10, optB88-vdW and RPBE are single points on those structures. optB88-vdW is close kin to rev-vdW-DF2, so their agreement shows little, and RPBE has no dispersion, so it binds large fragments too weakly. A star marks what is adsorbed. Each fragment is alone in its cell on a clean face, where a film that grows is crowded and rough. Energies are electronic, with no zero-point energy unless they say so. The slab is Al60Cu55, with its lowest 80 atoms held, in a cell of 1.23 nm² by 30 Å, with a dipole correction. Its k-mesh is 2×2 shifted for structures and 3×3 shifted for energies, which are extrapolated from a Gaussian smearing of 0.2 eV. Each energy had a search for lower electronic states. rev-vdW-DF2's also tested for a magnet, and the other methods have spin only where it found one. Wavenumbers are with the slab held still, so by the reduced mass the stretch of a bond to one of its atoms is too low, by up to about half where that atom is much the lighter. Reactants and products are each at their lowest found, and apart, from runs that aren't among those timed here. Atoms count as bonded within 1.22 times the sum of their covalent radii plus 0.1 Å, and hollows of different stacking aren't told apart.", "search": "The learned potential PET-MAD began 18 scans and 40 guesses with the bonds half made, and refined the lowest, which it also tried at 24 other places. Another learned potential climbed from 32 copies of the lowest tops. DFT tried 4 of the lowest paths, and a lower one may exist. Moves between sites and conformers are taken to be faster than the step. One calculator jumped between all these structures, which is the likely cause of any warning on its trajectory's energy.", "known_errors": ["Against 15 barriers of small molecules on Ru, Rh, Ir and NiAl, derived from measurements (three are those of functionals that match molecular beams, one of them RPBE), the mean absolute error was 0.41 eV (46% of the mean size) in rev-vdW-DF2, 0.50 (55%) in r²SCAN+rVV10, 0.35 (39%) in optB88-vdW and 0.16 (18%) in RPBE. On average rev-vdW-DF2 put the 7 from the gas 0.56 eV (77%) too low, the 5 splittings on the surface 0.29 eV (31%) too low and the 3 recombinations 0.28 eV (22%) too high. In rev-vdW-DF2, 29 differences between them of over 0.2 eV (0.87 on average) were 58% off, and 86% had the right sign. So rev-vdW-DF2 missed our pass mark (0.2 eV and 25%, with differences under 50% off and 85% right in sign). RPBE met it. Trends between faces are barely tested. No measured case had a halogen, a precursor or a large ligand, or was on Mo or a silicide.", "A random 162 steps were searched again on PET-MAD alone, about three times as hard and from another seed. In rev-vdW-DF2 its top was over 0.1 eV lower (about 14% of a typical barrier) in 24, and that much higher in 11. Only 10 of the lower ones were converged saddles that lead to the products, and those were at most 0.5 eV lower.", "As a test of the program alone, VASP made r²SCAN+rVV10 single points on the same structures for 1099 steps of smaller fragments without spin. Its barriers differed from our DFT code's by a mean 0.004 eV (0.6% of their mean size), and by at most 0.03."], "outcome": "The top is a saddle that was converged on DFT's forces, with a negative curvature along its mode. DFT relaxations from its two sides gave the structures before and after it. Those could stop at 0.05 eV/Å, so either may be a shelf and no true minimum.", "top_above_the_reactants_eV": {"rev-vdW-DF2": 1.49, "r²SCAN+rVV10": 1.6, "optB88-vdW": 1.48, "RPBE": 1.57, "range": "0.12 eV, 8% of their mean size (0.12 eV without RPBE)"}, "reaction_energy_eV": {"rev-vdW-DF2": 0.75, "r²SCAN+rVV10": 0.72, "optB88-vdW": 0.68, "RPBE": 0.93, "range": "0.25 eV, 32% of their mean size (0.07 eV without RPBE)", "signs": "agree"}, "rates": {"about": "By transition-state theory, at kT/h over the highest in free energy of the top and the two sides, with no tunnelling, diffusion or count of equivalent paths. Where two fragments meet, a constant is per site, and is to be multiplied by both coverages. The adsorbate's atoms vibrate harmonically on a rigid slab, with imaginary modes and those under 50 cm⁻¹ raised to that, which understates the entropy of what is loosely bound.", "°C": [200, 300, 400], "forward": {"rev-vdW-DF2_zero_point_change_to_the_top_eV": -0.24, "rev-vdW-DF2_prefactor_over_the_top_at_300_°C_per_s": "1.1e+13", "log10_rate_constant_per_s": {"rev-vdW-DF2": [-0.3, 2.1, 3.8], "r²SCAN+rVV10": [-1.5, 1.1, 2.9], "optB88-vdW": [-0.2, 2.2, 3.9], "RPBE": [-1.2, 1.3, 3.1], "range": [1.3, 1.1, 1.0], "range_without_RPBE": [1.3, 1.1, 1.0]}}, "backward": {"rev-vdW-DF2_zero_point_change_to_the_top_eV": -0.07, "rev-vdW-DF2_prefactor_over_the_top_at_300_°C_per_s": "6.5e+12", "log10_rate_constant_per_s": {"rev-vdW-DF2": [5.7, 7.0, 7.9], "r²SCAN+rVV10": [4.2, 5.7, 6.8], "optB88-vdW": [5.1, 6.5, 7.5], "RPBE": [6.7, 7.8, 8.6], "range": [2.5, 2.1, 1.8], "range_without_RPBE": [1.5, 1.3, 1.1]}}}, "in_rev-vdW-DF2": {"apart": {"CH3CH(CH3)NH*": "N to 2 Al", "CH3CH(CH3)N*": "N to 2 Al and 1 Cu", "H*": "H to 1 Al"}, "along_the_path": {"before": {"eV_against_the_top_on_the_structures_mesh": -1.31, "parting_N11–H12_Å": 1.03, "bonded": "N to 2 Al"}, "top": {"eV_against_the_top_on_the_structures_mesh": 0.0, "parting_N11–H12_Å": 1.67, "bonded": "N to 2 Al; H to 1 Cu"}, "after": {"eV_against_the_top_on_the_structures_mesh": -0.58, "parting_N11–H12_Å": 2.89, "bonded": "N to 2 Al; H to 1 Al and 1 Cu"}}, "at_the_top": {"bonds_to_the_slab_Å": {"N11–Al(s)": [1.93, 1.93], "H12–Cu(s)": [1.78]}, "own_bonds_Å": {"C1–C5": 1.53, "C5–C7": 1.53, "C5–N11": 1.47}, "bader_charge_e": -1.49, "bader_charges_e": {"C1": 0.02, "C5": 0.36, "C7": 0.02, "N11": -1.63}, "work_function_eV": {"clean": 4.09, "with_it": 3.94}, "d_band_centre_of_the_bonded_atoms_when_clean_eV": -3.45, "largest_move_of_a_slab_atom_Å": 0.65, "wavenumbers_cm-1": "1085i 48 66 86 175 219 254 272 360 396 461 583 628 803 845 897 919 956 1101 1108 1142 1295 1302 1341 1359 1423 1429 1439 1445 2834 2912 2915 2979 2981 2992 3006", "structure_Å": "C1 0.00 0.00 3.26; H2 0.51 0.92 2.93; H3 0.09 -0.08 4.35; H4 0.52 -0.86 2.81; C5 -1.47 0.03 2.83; H6 -1.95 -0.91 3.20; C7 -2.21 1.21 3.47; H8 -3.27 1.20 3.18; H9 -2.14 1.17 4.57; H10 -1.77 2.16 3.13; N11 -1.62 0.06 1.37; H12 -3.14 -0.51 0.95; Al(s) -1.48 1.61 0.23; Al(s) -1.22 -1.44 0.22; Cu(s) -3.75 -1.86 -0.03"}}, "run_times": ["a search for a fragment's poses with the learned potential PET-MAD (127 atoms): 638 s on 16 vCPUs (AMD EPYC).", "a search for a step's saddles with the learned potential PET-MAD (127 atoms): 2,362 s on 16 vCPUs (Intel Xeon).", "rev-vdW-DF2 search for a saddle and its ends in our DFT code, with the learned potential PET-MAD choosing the steps, 2 runs (127 atoms): 581 to 2,443 s each on 16 vCPUs (AMD EPYC, Intel Xeon).", "rev-vdW-DF2 relaxation of a slab in our DFT code (115 atoms): 109 s on 16 vCPUs (Intel Xeon).", "rev-vdW-DF2 single point on a slab in our DFT code, with a search for lower electronic states, 3 runs (115 to 127 atoms): 36 to 823 s each on 16 vCPUs (AMD EPYC).", "r²SCAN+rVV10 single point on a slab in our DFT code, with a search for lower electronic states, 2 runs (115 to 127 atoms): 228 to 354 s each on 16 vCPUs (AMD EPYC, Intel Xeon).", "optB88-vdW single point on a slab in our DFT code, with a search for lower electronic states, 2 runs (115 to 127 atoms): 80 to 135 s each on 16 vCPUs (AMD EPYC, Intel Xeon).", "RPBE single point on a slab in our DFT code, with a search for lower electronic states, 2 runs (115 to 127 atoms): 85 to 108 s each on 16 vCPUs (AMD EPYC, Intel Xeon).", "searches for saddles and their ends with a learned potential, and not DFT (127 atoms): 25 s on one shared H100.", "rev-vdW-DF2 force constants of an adsorbate by finite differences in our DFT code, 2 runs (127 atoms): 922 to 1,764 s each on 16 vCPUs (AMD EPYC, Intel Xeon)."]}